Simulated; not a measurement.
{"conductor": "Au (fcc)", "space_group": "Fm-3m (225)", "shape": "a free-standing (100) film", "atoms_in_the_bare_cut's_repeat": "Au9", "nominal_thickness_nm_at_r²SCAN's_lattice": 1.86, "series": ["The (100) films of Au (fcc)", "Conductors' bare films of about 1.8 nm in thickness"], "about": "The ballistic conductance counts the channels that are open along the current, with the atoms at rest. It's the most that this perfect periodic structure could pass, with ideal contacts, and isn't a resistivity: a real line conducts far less once it's longer than a mean free path, and roughness can scatter its surface's states most.", "method": "Plane-wave PAW DFT in VASP, in r²SCAN, PBEsol, RPBE and PBEsol+SOC, at 450 eV, with the datasets Au, about 15 Å of vacuum and no dipole correction. The structure is r²SCAN's, and in PBEsol and RPBE it's scaled evenly to that method's own bulk volume, without being relaxed again. PBEsol+SOC adds spin–orbit coupling to PBEsol's converged potential, without further self-consistency. The self-consistent run, which gives the work function, has a Gaussian smearing of 0.06 eV, and k-points that span 96 Å or more. In its fixed potential we took the bands and their slopes at 1032 k-points in r²SCAN, on a mesh that is 3 times as fine near the Fermi level. Our own script then continued each level linearly across its cell of that mesh, found the chemical potential at 300 K, and averaged the number of open channels over the electrons' energies. The bulk's values are calculated likewise, along the same direction. The nominal thickness is that of a layer that holds the conductor's atoms at the bulk's mean volume for an atom. The excess energy is at 0 K, over as much of the bulk crystal as its atoms make. 1 fΩ m² is 10⁻¹⁵ Ω m², and one quantum is 77.5 µS.", "structure_found_by": "It's a flat cut through the crystal. It keeps r²SCAN's bulk lattice along its plane, in the shortest repeat. PBEsol relaxed all its atoms, both as cut and from a shaken start with no symmetry. The shaken one ended no lower, to within 5 meV, so r²SCAN then relaxed the other. Longer repeats and other packings weren't searched, so it needn't be the lowest form, and a real film might reconstruct or break up. r²SCAN's relaxation has 0.1 eV of smearing, and k-points that span 40 Å or more. With those it also tried a start with parallel moments and one with mixed signs. No moment of 0.1 μB stayed that lowers the cell by 3 meV, so the final runs start with no spin.", "tests": "Our sums gave free electrons' exact conductance within 1% in one, two and three dimensions, but they can miscount at a node or a small gap, usually upwards, unless the mesh there is very fine. Several metals' bulk conductances are within about 1% of those that a second code, our DFT code, gave by another method, and CoSi's and CuAl2's within 3%. A finer mesh moved most tested bulks' by at most about 1%. In seven films, of Cu, Ru, Mo, NiAl, MoP, CoSi and NbAs, a cutoff of 600 eV, 5 Å more vacuum, denser k-points or a finer mesh for the bands moved r²SCAN's conductance by at most 1.1%, its excess energy by 0.4% and its work function by 0.03 eV (0.7%). ", "lab_check": "The conductance hasn't been checked against measurements. The work functions missed our check, on 24 clean faces of ten elements, in films of 1.5 nm or more, against Derry, Kern and Worth's recommended values (as arXiv:1902.07811 quotes them). On average r²SCAN's were 0.28 eV (5.9%) off, PBEsol's 0.20 eV (4.2%) and RPBE's 0.41 eV (8.7%), mostly too low, where our mark was 5%. Their changes between faces were 38 to 43% off, against a mark of 35%, though about 89% had the right sign.", "results": {"r²SCAN": {"ballistic_conductance_along": {"[011]": {"in_quanta_of_2e2_over_h_per_nm_of_width": 20.7, "per_area_of_the_cross_section_per_fOhm_m2": 0.864, "the_bulk's_per_fOhm_m2": 0.902, "over_the_bulk's": 0.957, "quanta_with_the_chemical_potential_shifted_by_eV": {"-0.2": 20.2, "-0.1": 20.6, "+0.1": 20.9, "+0.2": 21.1}, "conductivity_over_the_bulk's_if_all_states_had_one_lifetime": 0.911}, "[001]": {"in_quanta_of_2e2_over_h_per_nm_of_width": 19.7, "per_area_of_the_cross_section_per_fOhm_m2": 0.821, "the_bulk's_per_fOhm_m2": 0.867, "over_the_bulk's": 0.947, "quanta_with_the_chemical_potential_shifted_by_eV": {"-0.2": 19.1, "-0.1": 19.5, "+0.1": 19.9, "+0.2": 20.1}, "conductivity_over_the_bulk's_if_all_states_had_one_lifetime": 0.911}}, "density_of_states_at_the_chemical_potential_per_eV_and_atom_of_the_conductor": 0.267, "the_bulk's_density_of_states": 0.27, "work_function_eV": 5.11, "excess_energy_eV_per_atom": 0.123, "excess_energy_per_nominal_surface_J_m2": 1.04}, "PBEsol": {"lengths_scaled_by": 0.9891, "ballistic_conductance_along": {"[011]": {"in_quanta_of_2e2_over_h_per_nm_of_width": 20.7, "per_area_of_the_cross_section_per_fOhm_m2": 0.874, "the_bulk's_per_fOhm_m2": 0.918, "over_the_bulk's": 0.952, "quanta_with_the_chemical_potential_shifted_by_eV": {"-0.2": 20.1, "-0.1": 20.4, "+0.1": 21.1, "+0.2": 21.9}, "conductivity_over_the_bulk's_if_all_states_had_one_lifetime": 0.892}, "[001]": {"in_quanta_of_2e2_over_h_per_nm_of_width": 19.5, "per_area_of_the_cross_section_per_fOhm_m2": 0.822, "the_bulk's_per_fOhm_m2": 0.883, "over_the_bulk's": 0.931, "quanta_with_the_chemical_potential_shifted_by_eV": {"-0.2": 18.7, "-0.1": 19.1, "+0.1": 19.8, "+0.2": 20.6}, "conductivity_over_the_bulk's_if_all_states_had_one_lifetime": 0.892}}, "density_of_states_at_the_chemical_potential_per_eV_and_atom_of_the_conductor": 0.282, "the_bulk's_density_of_states": 0.284, "work_function_eV": 5.21, "excess_energy_eV_per_atom": 0.136, "excess_energy_per_nominal_surface_J_m2": 1.18}, "RPBE": {"lengths_scaled_by": 1.0173, "ballistic_conductance_along": {"[011]": {"in_quanta_of_2e2_over_h_per_nm_of_width": 20.5, "per_area_of_the_cross_section_per_fOhm_m2": 0.839, "the_bulk's_per_fOhm_m2": 0.873, "over_the_bulk's": 0.962, "quanta_with_the_chemical_potential_shifted_by_eV": {"-0.2": 20.1, "-0.1": 20.4, "+0.1": 20.6, "+0.2": 20.8}, "conductivity_over_the_bulk's_if_all_states_had_one_lifetime": 0.922}, "[001]": {"in_quanta_of_2e2_over_h_per_nm_of_width": 19.5, "per_area_of_the_cross_section_per_fOhm_m2": 0.801, "the_bulk's_per_fOhm_m2": 0.839, "over_the_bulk's": 0.955, "quanta_with_the_chemical_potential_shifted_by_eV": {"-0.2": 19.0, "-0.1": 19.3, "+0.1": 19.7, "+0.2": 19.9}, "conductivity_over_the_bulk's_if_all_states_had_one_lifetime": 0.922}}, "density_of_states_at_the_chemical_potential_per_eV_and_atom_of_the_conductor": 0.292, "the_bulk's_density_of_states": 0.295, "work_function_eV": 4.92, "excess_energy_eV_per_atom": 0.08, "excess_energy_per_nominal_surface_J_m2": 0.65}, "PBEsol+SOC": {"lengths_scaled_by": 0.9891, "ballistic_conductance_along": {"[011]": {"in_quanta_of_2e2_over_h_per_nm_of_width": 20.6, "per_area_of_the_cross_section_per_fOhm_m2": 0.868, "the_bulk's_per_fOhm_m2": 0.917, "over_the_bulk's": 0.946, "quanta_with_the_chemical_potential_shifted_by_eV": {"-0.2": 19.9, "-0.1": 20.3, "+0.1": 21.2, "+0.2": 21.6}, "conductivity_over_the_bulk's_if_all_states_had_one_lifetime": 0.874}, "[001]": {"in_quanta_of_2e2_over_h_per_nm_of_width": 19.2, "per_area_of_the_cross_section_per_fOhm_m2": 0.809, "the_bulk's_per_fOhm_m2": 0.883, "over_the_bulk's": 0.916, "quanta_with_the_chemical_potential_shifted_by_eV": {"-0.2": 18.3, "-0.1": 18.8, "+0.1": 19.8, "+0.2": 20.3}, "conductivity_over_the_bulk's_if_all_states_had_one_lifetime": 0.874}}, "density_of_states_at_the_chemical_potential_per_eV_and_atom_of_the_conductor": 0.305, "the_bulk's_density_of_states": 0.3}}, "agreement_on_the_conductance_per_area": {"[011]": {"range_across_methods_as_percent_of_their_mean": 4, "it_is": "below the bulk's in every method"}, "[001]": {"range_across_methods_as_percent_of_their_mean": 3, "it_is": "below the bulk's in every method"}}, "inside_the_film": {"about": "In r²SCAN. The shares of the conductance along [011] weigh each state by its projections on the atoms' spheres, which favour d orbitals.", "layers": 9, "spacings_of_the_top_layers_in_the_bulk_and_here_A": [[2.064, 2.025], [2.064, 2.063], [2.064, 2.067]], "percent_of_the_conductance_by_layer_from_the_top": [["Au", 10.6], ["Au", 10.7], ["Au", 11.4], ["Au", 11.5], ["Au", 11.5], ["Au", 11.5], ["Au", 11.4], ["Au", 10.7], ["Au", 10.6]]}, "structure_in_r²SCAN": {"repeat_A": [[2.9184, 0.0, 0.0], [0.0, 2.9184, 0.0]], "currents'_directions": {"[011]": [1.0, 0.0, 0.0], "[001]": [0.707, 0.707, 0.0]}, "atoms_A": [["Au", 0.0, 0.0, 7.527], ["Au", 1.459, 1.459, 9.553], ["Au", 0.0, 0.0, 11.615], ["Au", 1.459, 1.459, 13.682], ["Au", 0.0, 0.0, 15.75], ["Au", 1.459, 1.459, 17.818], ["Au", 0.0, 0.0, 19.885], ["Au", 1.459, 1.459, 21.947], ["Au", 0.0, 0.0, 23.973]]}, "run_times": ["r²SCAN relaxation of a bulk crystal, in VASP, 2 runs (1 atoms): 11 to 29 s each on 16 vCPUs (AMD EPYC, Intel Xeon).", "r²SCAN bands of a bulk crystal, in VASP (1 atoms): 140 s on 16 vCPUs (AMD EPYC).", "PBEsol relaxation of a bulk crystal, in VASP, 2 runs (1 atoms): 5 to 12 s each on 16 vCPUs (AMD EPYC).", "PBEsol bands of a bulk crystal, in VASP (1 atoms): 50 s on 16 vCPUs (AMD EPYC).", "RPBE relaxation of a bulk crystal, in VASP, 2 runs (1 atoms): 8 to 11 s each on 16 vCPUs (AMD EPYC).", "RPBE bands of a bulk crystal, in VASP (1 atoms): 76 s on 16 vCPUs (Intel Xeon).", "PBEsol bands with spin–orbit coupling of a bulk crystal, in VASP (1 atoms): 169 s on 16 vCPUs (Intel Xeon).", "PBEsol relaxation of a film, in VASP, 2 runs (9 atoms): 187 to 953 s each on 16 vCPUs (AMD EPYC, Intel Xeon).", "r²SCAN relaxation of a film, in VASP (9 atoms): 695 s on 16 vCPUs (AMD EPYC).", "r²SCAN single point of a film, in VASP, 2 runs (9 atoms): 280 to 646 s each on 16 vCPUs (AMD EPYC).", "r²SCAN bands of a film, in VASP (9 atoms): 3,484 s on 16 vCPUs (AMD EPYC).", "r²SCAN single point of a bulk crystal, in VASP (1 atoms): 230 s on 16 vCPUs (AMD EPYC).", "PBEsol bands of a film, in VASP (9 atoms): 1,488 s on 16 vCPUs (AMD EPYC).", "PBEsol single point of a bulk crystal, in VASP (1 atoms): 32 s on 16 vCPUs (Intel Xeon).", "RPBE bands of a film, in VASP (9 atoms): 1,482 s on 16 vCPUs (AMD EPYC).", "RPBE single point of a bulk crystal, in VASP (1 atoms): 64 s on 16 vCPUs (Intel Xeon).", "PBEsol bands with spin–orbit coupling of a film, in VASP (9 atoms): 6,934 s on 16 vCPUs (AMD EPYC)."]}